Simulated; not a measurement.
{"formula": "YMnSi", "space_group": "P4/nmm", "property": "plasma frequency and Fermi velocity", "method": {"name": "r²SCAN", "program": "The DFT code and BoltzTraP2 26.3.1", "known_error": "In our tests on 28 metals, its plasma frequencies missed the measured ones by 13% in the median and were mostly too high, most of all in the magnets Fe and FeSn, at 1.7 and 2.6 times the measured."}, "notes": ["BoltzTraP2 interpolated the bands from 405 irreducible k-points. The sums over the Fermi surface are at 300 K, without spin–orbit coupling. The plasma frequency is Drude's, unscreened. All electrons are taken to have one mean free path λ, which isn't calculated. Correlations that make electrons heavier are left out.", "These are the figures of the magnetic order that is given, and can change much with that order.", "The remaining notes are on the crystal's structure and ground state.", "r²SCAN can give a metal moments that are too large, or that the real one lacks, and can choose the wrong order.", "r²SCAN's large moments on Mn made several metals' volumes over 5% too large in our tests."], "structure": {"origin_choice": 2, "cell": {"a": 4.025, "c": 7.155}, "sites": [["Y", "2c", 0.25, 0.25, 0.3459], ["Mn", "2a", 0.75, 0.25, 0], ["Si", "2c", 0.25, 0.25, 0.78]], "relaxed_in": "r²SCAN", "starting_structure": "a calculated one from the Materials Project"}, "values": {"plasma_frequency_eV": 0.91, "rms_fermi_velocity_1e5_m_per_s": 1.3, "resistivity_times_mean_free_path_1e-16_ohm_m2": 83.0, "lowest_plasma_frequency_eV": 0.83, "highest_plasma_frequency_eV": 1.05, "resistivity_times_mean_free_path_along_best_axis_1e-16_ohm_m2": 64.2, "resistivity_times_mean_free_path_along_worst_axis_1e-16_ohm_m2": 97.3}, "ground_state": {"method": "r²SCAN", "program": "dft", "energy_above_hull_meV_per_atom": 0, "magnetic_order": "antiferromagnetic"}, "notes_on_the_results": {"notes": ["The plasma frequency is 0.83 eV in the ab plane and 1.05 along c, with a root mean square of 0.91.", "The resistivity times λ is 97.3 × 10⁻¹⁶ Ω m² in the ab plane and 64.2 along c, with a harmonic mean of 83.0."]}, "run_times": {"this_property": ["r²SCAN single point with band energies (6 atoms, 720 k-points, bands at 75 k-points, spin-polarised): 24 s on 4 vCPUs (AMD EPYC).", "r²SCAN single point with band energies, 4 runs (6 atoms, 720 k-points, spin-polarised): from 16 s (bands at 405 k-points) to 36 s (bands at 320 k-points) on 16 vCPUs, summing to 1.8 min.", "BoltzTraP2, band interpolation and Boltzmann transport, 3 runs (6 atoms, 8 bands): from 2 s (175 irreducible k-points) to 3 s (405 irreducible k-points) on 4 vCPUs (AMD EPYC), summing to 8 s.", "Together these used 30 vCPU-minutes."]}}